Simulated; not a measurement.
{"formula": "SrNiAs2", "space_group": "Cmcm", "property": "Bader charges", "method": {"name": "r²SCAN, with Bader's analysis of the density", "program": "our DFT code", "known_error": "In our tests on over 100 crystals, our DFT code's and VASP's mean charges of an element differed by 0.01 e in the median, and by about 0.3 e at most, in perchlorates, where our DFT code's match a calculation with all the electrons."}, "notes": ["Sites are numbered by element in the order of the structure's list, and are given only where an element's atoms differ by 0.05 e or more.", "A Bader charge is not an oxidation state: in a salt it's usually smaller, and in an alloy it also counts how the atoms share the space.", "Our own script averages the atoms' charges, and gives any maximum of the density on a bond between two like atoms of a non-metal or metalloid to those atoms.", "Electrons between the atoms, as in an electride, count as an atom's unless the density has a maximum there."], "values": {"mean_charges_e": {"Sr": 1.41, "Ni": -0.06, "As": -0.67}, "charges_of_unlike_sites_e": {"As1": -0.81, "As2": -0.54}, "mean_basin_volumes_Å3": {"Sr": 18.1, "Ni": 13.8, "As": 24.0}}, "structure": {"cell": {"a": 4.42, "b": 16.346, "c": 4.425}, "sites": [["Sr", "4c", 0, 0.1054, 0.25], ["Ni", "4c", 0, 0.312, 0.25], ["As", "4c", 0, 0.4567, 0.25], ["As", "4c", 0, 0.7492, 0.25]], "relaxed_in": "r²SCAN", "starting_structure": "a calculated one, made by putting other elements into a structure from the Materials Project or the Crystallography Open Database and relaxing it with the learned potential PET-OMat"}, "ground_state": {"method": "r²SCAN", "program": "our DFT code", "energy_above_hull_meV_per_atom": 0, "magnetic_order": "none"}, "run_times": {"this_property": ["Our DFT code, r²SCAN single point with Bader charges (8 atoms, 540 k-points): 35 s on 4 vCPUs (AMD EPYC)."]}}